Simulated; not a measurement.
{"formula": "K2BaCeF8", "space_group": "I-4m2", "property": "effective masses", "method": {"name": "r²SCAN without spin–orbit coupling or phonons, as the bare bands' conductivity masses, averaged over each edge's carriers at 300 K", "program": "The DFT code and BoltzTraP2 26.3.1"}, "notes": ["A carrier's mass is the harmonic mean over directions.", "The distance to the next band is the least at one k-point, among the states within 0.1 eV of the edge.", "Values are capped at 50 mₑ. A heavier mass is only rough, and the interpolation's noise can make it far too light.", "Coordinates of k are in the reciprocal axes of the conventional cell.", "The remaining notes are on the crystal's structure and ground state.", "The gap of a halide in r²SCAN is typically 25 to 35% too narrow, by our tests."], "caution": "Some of these results are doubtful; see the notes after them.", "values": {"electron_mass_mₑ": "over 50", "electron_masses_by_direction_mₑ": {"in the ab plane": "over 50", "along c": "over 50"}, "electron_density_of_states_mass_mₑ": "over 50", "conduction_bottom_at": "zone-boundary point k = (0, 0, 1)", "distance_to_the_next_conduction_band_eV": 0.0, "hole_mass_mₑ": 11, "hole_masses_by_direction_mₑ": {"in the ab plane": 9.2, "along c": 17}, "hole_density_of_states_mass_mₑ": 12, "effective_density_of_valence_states_at_300_K_per_cm3": 1e+21, "valence_top_at": "Γ", "distance_to_the_next_valence_band_eV": 0.02}, "structure": {"cell": {"a": 5.986, "c": 11.716}, "sites": [["K", "2a", 0, 0, 0], ["K", "2c", 0, 0.5, 0.25], ["Ba", "2b", 0, 0, 0.5], ["Ce", "2d", 0, 0.5, 0.75], ["F", "16j", 0.2181, 0.2777, 0.6368]], "relaxed_in": "r²SCAN", "starting_structure": "a calculated one from the Alexandria database"}, "ground_state": {"method": "r²SCAN", "program": "dft", "energy_above_hull_meV_per_atom": 3, "magnetic_order": "none"}, "notes_on_the_results": {"notes": ["Electrons, whose edge lies at the zone-boundary point k = (0, 0, 1): 450 mₑ in the ab plane and 730 along c, with a harmonic mean of 520. Their density-of-states mass, with all bands and valleys, is 78 mₑ. At the edge's own wavevector, the next band lies 0.03 eV higher. Among the states within 0.1 eV of the edge, that vertical distance falls to zero.", "The conduction band may be cerium's 4f, which r²SCAN misplaces."], "on_the_method": {"known_error": "We have no test on bands as narrow as its electrons' and holes', whose masses depend strongly on the functional, and whose real carriers often hop as small polarons."}}, "run_times": {"this_property": ["r²SCAN single point with band energies (12 atoms, 75 k-points, bands at 30 k-points): 15 s on 4 vCPUs (AMD EPYC).", "r²SCAN single point with band energies, 3 runs (12 atoms, 75 k-points): from 16 s (bands at 124 k-points) to 25 s (bands at 320 k-points) on 16 vCPUs, summing to 62 s.", "BoltzTraP2, band interpolation and Boltzmann transport (12 atoms, 16 bands, 122 irreducible k-points): 9 s on 4 vCPUs (Intel Xeon).", "Together these used 18 vCPU-minutes."]}}